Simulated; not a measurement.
{"material": "amorphous Al₅₃Si₄₂Ti₅ oxide", "family": "silicate, aluminate and oxynitride glasses", "design": {"Al": 53, "Mg": 0, "Sr": 0, "La": 0, "Y": 0, "Sc": 0, "Ta": 0, "Ti": 5, "nitrogen": 0}, "nominal_atomic_percent": {"Al": 19.38, "Si": 15.36, "Ti": 1.83, "O": 63.44}, "method": "A learned potential (a NEP fitted to r²SCAN) cooled 16 melts of about 402 atoms from 3600 K at 7 K/ps in LAMMPS. Anions were kept from pairing in the melts, and any percentage of N in the name is of the anions. The densities and neighbours are the potential's, at 300 K, over the 16 that stayed amorphous. The mean coordination counts the anions around a cation, which lie within 2.4 Å of Al, 2.1 Å of Si and 2.55 Å of Ti. The neighbours are counted in the same way. The rest are means over small cells, which the potential quenched faster. r²SCAN in the DFT code relaxed the atoms without spin, in a cell whose volume the potential had set, and HSE06 was run on the result. A gap lies between a cell's highest filled and lowest empty levels at Γ, so tail and defect states count. The formation energy is from the elements' crystals and O₂ and N₂ molecules, with no correction. The quench is many orders of magnitude faster than any real melt's, and the glass has no hydrogen or pores, so a deposited film may be denser or lighter. This composition may crystallise or unmix when it is really melted.", "check_against_measurements": {"summary": "This method's density was compared with 56 measurements on bulk silicate, aluminate and oxynitride glasses, of which 23 were new after the potential's last refit. It was 4% low on average and 11% low at worst, in the only glass with Ta, and a change between two glasses was off by 3.7% (root mean square). Only one glass had Ti, and every one with nitrogen also had Mg, Sr, Sc, Y or La. The number density is the same quantity over the known mean mass, so it has the same errors. No deposited film was compared, and nor was any gap, formation energy or coordination number.", "properties": {"density": {"bar": "met", "least_change_taken_as_resolved": "8%"}, "number density": {"bar": "met", "least_change_taken_as_resolved": "8%"}}}, "density_g_per_cm3": {"mean": 2.563, "standard_error": 0.014}, "atoms_per_nm3": {"mean": 75.06, "standard_error": 0.411}, "mean_coordination": {"mean": 4.21, "standard_error": 0.012}, "formation_energy_ev_per_atom": {"mean": -3.017, "standard_error": 0.004}, "r2scan_gap_ev": {"mean": 3.51, "standard_error": 0.224}, "hse06_gap_ev": {"mean": 4.896, "standard_error": 0.223}, "each_glass_density_g_per_cm3": [2.532, 2.576, 2.655, 2.585, 2.555, 2.503, 2.526, 2.554, 2.676, 2.644, 2.487, 2.58, 2.579, 2.485, 2.527, 2.547], "neighbours": {"Al": {"O": {"number": 4.304, "distance_angstrom": 1.812}}, "Si": {"O": {"number": 4.008, "distance_angstrom": 1.63}}, "Ti": {"O": {"number": 4.915, "distance_angstrom": 1.942}}}, "small_cells": {"asked": 6, "relaxed": 6, "with_hse06": 6, "whose_relaxation_ended_early": 0, "with_crystalline_order": 0}, "run_times": ["a learned potential's quench at 7 K/ps in LAMMPS, 4 melts to a run, 4 runs (402 atoms): 3,069 to 3,601 s each on 4 vCPUs (Intel Xeon).", "a learned potential's quench of 6 small cells in LAMMPS (82 atoms): 370 s on 4 vCPUs (AMD EPYC).", "r²SCAN relaxation, 6 runs (82 atoms): 22 to 53 s each on 16 vCPUs (AMD EPYC).", "r²SCAN single point, 6 runs (82 atoms): 7 to 11 s each on 16 vCPUs (AMD EPYC, Intel Xeon).", "HSE06 single point, 6 runs (82 atoms): 18 to 30 s each on 16 vCPUs (AMD EPYC, Intel Xeon)."]}